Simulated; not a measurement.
{"formula": "Bi2PdZrO6", "space_group": "C2", "property": "point defect", "of": {"defect": "Bi vacancy"}, "method": {"name": "r²SCAN supercell at one k-point, searched from several starting structures in PBEsol, corrected for its size, and set against HSE06's band edges", "program": "VASP 6.6.1, with our DFT code for the band edges and the permittivity, and pydefect 0.10.1 for the correction", "known_error": "This sort of defect wasn't checked systematically, but donors' levels deeper than 0.1 eV were 0.4 eV from measured ones on average, and anion vacancies' 0.6 eV, and localised holes were up to 0.8 eV too deep; formation energies were 0.5 eV off for Schottky and Frenkel pairs, nearly all in halides, and a like calculation of neutral oxygen vacancies was 0.8 eV off."}, "notes": ["Charges from +1 to −3 were calculated, in a supercell of 60 atoms whose images lie 10.0 Å apart. There, at one mean-value k-point, away from Γ, VASP relaxed 38 defect structures with PBEsol, and then, with r²SCAN, the best at each charge that the defect held. A relaxation stops, often at its first step in the second functional, once it is predicted to gain under 4 meV more in the first or 8 meV in the second, and that gain is counted. One that runs out of steps may have up to 50 meV left. The size correction (after Kumagai and Oba) uses a static permittivity of 28 to 106 by axis.", "At a charge of −1 or above, the vacancy's holes can bond the anions around it in many ways. So further starting structures brought those anions together, or moved one towards the empty site. The most promising new structures, if any, were also relaxed in r²SCAN, and count where it finds them clearly lower. A still lower one isn't ruled out.", "Only the nearest neighbours are listed, so longer bonds may be left out. In such a compound of Bi and Pd, HSE06's gap may be too wide as well as too narrow, and the levels' depths err with it. The edges' error also passes into the formation energies of charged states, and of those with a shallow or localised carrier.", "The remaining notes are on the crystal's structure and ground state.", "In our tests on compounds of Rh, Ir, Pd, Pt or Au with oxygen or a halogen, the gap in r²SCAN was typically 30 to 50% narrower than HSE06's, which may itself be too wide."], "caution": "Some of these results are doubtful; see the notes after them.", "structure": {"cell": {"a": 10.788, "b": 5.558, "c": 5.013, "beta": 109.64}, "sites": [["Bi", "4c", 0.2418, 0, 0.7317], ["Pd", "2a", 0, 0.9525, 0], ["Zr", "2b", 0, 0.4407, 0.5], ["O", "4c", 0.0864, 0.6979, 0.3004], ["O", "4c", 0.0894, 0.1953, 0.3003], ["O", "4c", 0.181, 0.3901, 0.813]], "relaxed_in": "r²SCAN", "starting_structure": "a calculated one from the Alexandria database"}, "values": {"host_band_gap_eV": 2.62, "stable_charges": [-1, -2, -3], "further_charges_may_be_stable": true, "transition_levels": [{"charges": "-1/-2", "above_valence_band_eV": null, "below_conduction_band_eV": null}, {"charges": "-2/-3", "above_valence_band_eV": null, "below_conduction_band_eV": null}], "formation_energy_with_fermi_level_at_valence_band_top_eV": {"-1": null, "-2": null, "-3": 4.4}, "formation_energy_with_fermi_level_in_mid_gap_eV": 0.47, "growth_for_these_energies": {"favours_the_defect": "most", "chemical_potentials_from_elements_at_0_K_eV": {"Bi": -1.61}, "in_equilibrium_with": ["the phases into which the crystal would decompose, in its place", "O₂ gas at 1000 K and 1 bar", "solid Bi₂PdO₄ from the Materials Project", "solid PdO from the Materials Project"]}, "opposite_growth": {"chemical_potentials_from_elements_at_0_K_eV": {"Bi": -1.29}, "in_equilibrium_with": ["the phases into which the crystal would decompose, in its place", "elemental Pd", "solid Bi₂PdO₄ from the Materials Project", "solid Bi₂O₃ from the Materials Project"], "adds_to_formation_energy_eV": 0.32}, "unpaired_electrons": {"-2": 1, "-3": 0}}, "ground_state": {"method": "r²SCAN", "program": "our DFT code", "energy_above_hull_meV_per_atom": 109, "magnetic_order": "none"}, "notes_on_the_results": {"notes": ["Aligned by the mean electrostatic potential, HSE06's valence-band top lies 0.71 eV below r²SCAN's, and its conduction-band bottom 0.50 eV above r²SCAN's, whose gap is 1.41 eV with the supercell's settings. These values leave out spin–orbit coupling, which narrows the ground state's gap by 0.09 eV. Unless it is said below, a deep level stays put while those edges move, so its depth changes by that edge's shift.", "It isn't known whether the defect can turn positive.", "At a charge of −3, its 5 nearest O (at first 2.21 to 2.53 Å away) move by up to 0.8 Å outwards. At a charge of −2 the defect has the localised hole. 47% of its orbital is on one Pd, with 22% in all on two O nearby. The Pd's 4 bonds to O, of 1.99 to 2.04 Å, shorten by between 0.03 and 0.09 Å.", "At a charge of +1 it or the atoms near it can rearrange, but the best such structure that was found misses being stable by 0.27 eV where it comes nearest: one O atom nearby moves 1.7 Å, and then has 1 O at 1.51 Å, while one other O atom moves 0.9 Å, and 4 atoms have between them formed 2 O–O bonds of 1.48 to 1.51 Å.", "These energies put the crystal 109 meV per atom above its competing phases of other formulas, so it is taken as level with them, which narrows the chemical potentials' range or fixes them.", "The following capture's numbers are only for information, and aren't settled, since the energy of one of its two charges isn't. At a charge of −2 the defect can capture an electron from the conduction-band bottom, which frees 2.37 eV. The atoms then move, by 2.2 amu^½ Å in mass-weighted distance, and give 0.62 eV to phonons, so the emission peaks at 1.75 eV. Of that relaxation, 0.23 eV is the correction for the cell's size, mostly for the ions' polarisation beyond it. The motion and its forces are only those within the cell. By the forces that set off that motion, the phonons' mean energy is 65 meV, and so the Huang–Rhys factor is 9.6. That makes the band 0.47 eV wide at half its height in the cold, and 0.51 eV at 300 K. The two states' parabolas cross 1.2 eV up, which is the classical barrier to capture without light. Any error in HSE06's gap passes into these energies.", "These further numbers aren't settled. By r²SCAN's own states, at +1, 0, −1, −2 and −3, without the trapped one, (0/−1) lies 1.66 eV inside the valence band, (+1/−3) lies 0.00 eV above the valence-band top and the metastable (−1/−2) lies 0.57 eV below the conduction-band bottom.", "A hole traps itself beside it by 0.24 eV, and in the perfect crystal by perhaps 0.19 eV, so the defect hardly binds it, and the energy and levels at a charge of −2 aren't counted. Whether a charge more positive than −1 is stable isn't known, since that turns on an energy that this method can't give.", "These numbers aren't settled, and are only for information. With the Fermi level at the valence-band top, the formation energy came out at 4.39 eV at a charge of +1, 4.13 eV or less at 0, 4.13 eV or less at −1 and 4.16 eV at −2. A bound isn't a run's energy, but that of the next charge with a weakly bound carrier added. A localised carrier's energy is from an orbital of the distorted cell without it, and moves with its band edge from r²SCAN to HSE06. Counted from the valence-band top, the runs put the level (−2/−3) at 0.24 eV.", "O₂ is taken as no richer than at 1000 K and 1 bar, and all else is at 0 K. With the Fermi level less than 1.15 eV below the conduction-band bottom its energy is below zero, so it would form until it had pushed the Fermi level back. No growth is in equilibrium with so unstable a crystal. Its own atoms' chemical potentials are on average 0.11 eV higher than those that are used, and one element's may be many times that, which would shift the formation energies, but not the levels."]}, "run_times": {"this_property": ["Our DFT code, r²SCAN single point (10 atoms, 72 k-points): 8 s on 4 vCPUs (Intel Xeon).", "Our DFT code, HSE06 single point with band energies (10 atoms, 135 k-points, bands at 6 k-points): 1.9 min on 16 vCPUs (AMD EPYC).", "Our DFT code, r²SCAN single point with band energies (10 atoms, 135 k-points, bands at 4 k-points): 17 s on 4 vCPUs (Intel Xeon).", "Our DFT code, r²SCAN DFPT Γ-point phonons, permittivity and Born charges with their ground state (10 atoms, 120 k-points, further k-points of its own for the field's response): 79 s on 16 vCPUs (AMD EPYC).", "Our DFT code, r²SCAN DFPT Γ-point phonons with their ground state (10 atoms, 480 k-points): 2.1 min on 16 vCPUs (Intel Xeon).", "pydefect, finite-size charge corrections, 48 runs: 2 to 4 s each on 4 vCPUs (AMD EPYC), summing to 2.3 min.", "Its runs, timed or not, include those on the perfect crystal, and any on an element, but not those behind its hull of competing phases."]}}